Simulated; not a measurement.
{"formula": "Fe2O3", "space_group": "Ia-3", "property": "a calculation that gave no result", "of": {"calculation": "the electrons' response", "settings": {"functional": "hse06"}}, "method": {"name": "the electrons' response in HSE06, for the crystal as relaxed in r²SCAN+U (U = 2.5 eV on Fe)", "program": "dft"}, "notes": ["The remaining notes are on the crystal's structure and ground state.", "A real form can lie above another if it is made at high pressure or temperature. DFT can also misrank two forms, as r²SCAN puts rutile above anatase, and hcp Co above bcc.", "In our tests on oxides, the gap in r²SCAN with a U missed measured ones by 0.5 eV on average, and was about as often too wide as too narrow.", "r²SCAN+U can choose the wrong magnetic order, or give one to a crystal that really has none."], "caution": "The crystal's structure or ground state is in some doubt; see the notes after the results.", "structure": {"cell": {"a": 9.422}, "sites": [["Fe", "8a", 0, 0, 0], ["Fe", "24d", 0.284, 0, 0.25], ["O", "48e", 0.0944, 0.1424, 0.6314]], "relaxed_in": "r²SCAN+U (U = 2.5 eV on Fe)", "starting_structure": "a calculated one from the Materials Project"}, "ground_state": {"method": "r²SCAN+U", "program": "dft", "energy_above_hull_meV_per_atom": 39, "magnetic_order": "antiferromagnetic"}, "notes_on_the_results": {"notes": ["It was stopped before it finished.", "The remaining notes are on the crystal's structure and ground state.", "The crystal lies 39 meV per atom above another structure of this formula, a measured one (COD 2101167) in space group R-3c.", "In its magnetic order, a distortion strains the crystal by up to 0.6% and shifts atoms by up to 0.04 Å, which is averaged out in the structure that is given."]}, "run_times": {"this_calculation": ["HSE06 single point (80 atoms, 8 k-points, spin-polarised): 4.1 min on 16 vCPUs (AMD EPYC).", "HSE06 DFPT permittivity and Born charges with their ground state, unfinished (80 atoms, 8 k-points, spin-polarised): 10 h on 32 vCPUs (AMD EPYC).", "Together these used 321 vCPU-hours."]}}